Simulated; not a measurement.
{"title": "SOCl₂ breaking its S–Cl bond, on bare β-Ga₂O₃(010)", "sort": "an etchant's dissociation", "process": "chemical etching, by neutral molecules or atoms in a vacuum, with no ions, light or solvent", "equation": "the surface + SOCl₂(g) → Cl (on 2 Ga) + SOCl (on 1 Ga and 1 O)", "notation": "A star marks an atom that is bound to the rest of the solid, a dot a dangling bond, and (g) one molecule or atom in the gas.", "surface": "bare β-Ga₂O₃(010).", "molecules": ["SOCl₂, thionyl chloride"], "series": [{"series": "A molecule breaks one of its bonds on a bare surface (the surface: bare β-Ga₂O₃(010))", "what_changes": "the etchant", "here": "SOCl₂"}, {"series": "A molecule breaks one of its bonds on a bare surface (the etchant: SOCl₂)", "what_changes": "the surface and its site", "here": "bare β-Ga₂O₃(010)"}], "method": {"slab": "The slab was cut from the bulk crystal, with 6 planes, of which the lowest 2 are held. Its back is bare and relaxed. For this record DFT relaxed all but the 40 held atoms of the slab's 120 (Ga₄₈O₇₂), in a periodic cell of 11.59 by 12.21 Å at 104° (1.37 nm²) that is 25 Å high. The cell's sides and the held atoms' places were set beforehand, with our DFT code, another plane-wave PAW code.", "dft": "Plane-wave PAW DFT in VASP 6.6.1, with a cutoff of 500 eV, the Γ point alone, Gaussian smearing of 0.01 eV and a dipole correction. Each gas is one molecule in a box, at the same cutoff. The PAW datasets are VASP's Cl_h, Ga_d, O_GW_new and S_h, whose projectors are applied in real space on slabs. Structures were converged on r²SCAN+rVV10's own forces, to 0.03 eV/Å unless a doubt says otherwise, by our optimiser, in which a learned potential only chooses the next point. Each energy is then a single point from a fresh start, with its total moment held at a whole number. Where a closed shell on a slab had orbitals that polarise easily, or a narrow gap, a start with opposed moments was tried too, and a triplet if that won, if the gap was narrow or, in r²SCAN+rVV10, if one atom had filled and empty levels close together. A molecule with a small gap was tried at other total moments. Other methods began from r²SCAN+rVV10's moments, and on a slab kept an open shell's total. The lowest state is given, and that search can miss a lower one. The values in HSE06-D3(BJ), rev-vdW-DF2 and RPBE are such single points on r²SCAN+rVV10's structures, and not those methods' own minima or saddles. RPBE has no dispersion term, so can put a state that dispersion binds, as it does a large adsorbed molecule, far too high. Short launches in RPBE start each run, seed its spins, and print the charges of r²SCAN+rVV10's orbitals, which they then hold still. Their energies and forces, of which VASP can warn, aren't used. HSE06's exact exchange is on VASP's coarser grid (PRECFOCK = Fast), which by an estimate puts about 1% of such cases off by 0.02 to 0.05 eV, or over 10% of a small value.", "search": "Paths were searched with the potential PET-MAD (PET-MAD-S 1.6, learned from r²SCAN without spin), with D3(BJ) added. From 16 choices of reacting atoms it relaxed 112 poses with the bonds half made, tried to climb from 17 of them to saddles, and drove the bonds from 10 other starts, and found 16 paths, repeats included. 6 of the lowest paths were then tried in DFT. The record gives one that runs downhill from the gas if there is one, and otherwise the lowest, preferring those without side reactions. Each saddle has a negative curvature in DFT, and was followed down on both sides. A lower path, or another reaction altogether, may exist. Any barrier between the gas and the path's start wasn't searched for in DFT. Beside those counts, a second search from 40 new starts, with another learned potential, offered DFT two further paths. The lowest product was sought from poses of the whole gas, and then by 190 relaxations in another learned potential, with the fragments set down at random sites or as in like cases' products. DFT relaxed 5 of the forms that those searches gave. The times that are listed leave out those searches' runs on the potentials.", "zero_point_terms": "They are harmonic, from the vibrations of 11 atoms at and around the reacting bonds, with all the others held. DFT's are from central differences of 0.03 Å, which soften the turning of an X–H, so that a free H₂'s or HF's reads up to about 200i cm⁻¹. "}, "known_errors": ["This sort of step hasn't been checked against measurements. Where 17 saddles from the same search were set against experiments, mostly for small molecules on silicon and metals, r²SCAN+rVV10's energy from the gas was off by 0.38 eV on average (70% of their mean size), and too low in 16. These checks, and any counts of repeated searches, are from calculations in our DFT code, another code. The quickest 26 of 28 steps that were searched afresh in both codes had the same sort of outcome, though in one a search found only a part of the path. Their r²SCAN+rVV10 barriers and other energies differed by a mean 0.018 eV (under 2%), and by at most 0.05 eV but for two reaction energies (0.13 and 0.28 eV), whose searches probably found different products. The other 2 weren't compared.", "In a random 44 steps with a whole barrier, a harder search from another seed moved that by a mean 0.04 eV (3%), and lowered no highest saddle by over 0.05 eV, but in two it found only a barrier 0.3 or 0.5 eV (5 or 48%) higher. Of eight with a partial or stray path, it lowered one by 1.05 eV (75% of those barriers' mean). Of 11 with no barrier, it gave a saddle in one. ", "Energies are electronic ones, extrapolated to no smearing, with no zero-point, thermal or entropy terms and no spin–orbit coupling. They hold for this slab and coverage, and the slab's size wasn't varied for this case.", "The usual search tries only some starts, at nearby pairs of sites, so for a dissociation it can miss a much easier route, such as an attack from another side or by a farther atom."], "reacting_bonds": {"mechanism_searched": "One S–Cl bond parts. The halves were drawn towards open atoms of the surface, but are free to end anywhere, or to part further.", "site_and_mechanism": "with Cl drawn to Ga and S to O", "bonds_to_break": ["Cl123–S121"], "pairs_that_the_search_drew_together": ["Ga101–Cl123", "O111–S121"]}, "outcome": "One saddle was found on the path. The lowest product found with no other bond of the gas parted is another form of Cl (on 2 Ga) + SOCl (on 1 Ga and 1 O).", "values": [{"quantity": "barrier", "definition": "The energy of the saddle less that of the path's start.", "eV": {"r²SCAN+rVV10": 0.02, "HSE06-D3(BJ)": 0.06, "rev-vdW-DF2": 0.01, "RPBE": 0.03}, "agreement": "The slab's 3 methods with dispersion span 0.05 eV.", "zero_point_term_to_add_eV": {"r²SCAN+rVV10": -0.01}}, {"quantity": "saddle's energy from the gas", "definition": "The energy of the saddle less that of the reactants apart. It's negative where the saddle lies below the gas's level.", "eV": {"r²SCAN+rVV10": -1.34, "HSE06-D3(BJ)": -1.16, "rev-vdW-DF2": -1.15, "RPBE": -0.07}, "agreement": "The slab's 3 methods with dispersion agree on the sign, and span 0.19 eV, or 14% of r²SCAN+rVV10's value. RPBE, without dispersion, has the same sign as r²SCAN+rVV10.", "zero_point_term_to_add_eV": {"r²SCAN+rVV10": 0.02}}, {"quantity": "reverse barrier", "definition": "The energy of the saddle less that of the path's end.", "eV": {"r²SCAN+rVV10": 1.84, "HSE06-D3(BJ)": 2.1, "rev-vdW-DF2": 1.51, "RPBE": 1.38}, "agreement": "The slab's 3 methods with dispersion span 0.59 eV, or 32% of r²SCAN+rVV10's value.", "zero_point_term_to_add_eV": {"r²SCAN+rVV10": -0.03}}, {"quantity": "adsorption energy", "definition": "The energy of the path's start less that of the reactants apart. It's negative where the gas binds, before it reacts. Only places near the reacting sites were searched.", "eV": {"r²SCAN+rVV10": -1.36, "HSE06-D3(BJ)": -1.22, "rev-vdW-DF2": -1.16, "RPBE": -0.1}, "agreement": "The slab's 3 methods with dispersion agree on the sign, and span 0.20 eV, or 15% of r²SCAN+rVV10's value. RPBE, without dispersion, has the same sign as r²SCAN+rVV10.", "zero_point_term_to_add_eV": {"r²SCAN+rVV10": 0.03}}, {"quantity": "reaction energy", "definition": "The energy of the path's end less that of the reactants apart. It's negative where the step releases energy. The product is the minimum in which this path ends, and may not be the lowest.", "eV": {"r²SCAN+rVV10": -3.19, "HSE06-D3(BJ)": -3.26, "rev-vdW-DF2": -2.66, "RPBE": -1.44}, "agreement": "The slab's 3 methods with dispersion agree on the sign, and span 0.60 eV, or 19% of r²SCAN+rVV10's value. RPBE, without dispersion, has the same sign as r²SCAN+rVV10.", "zero_point_term_to_add_eV": {"r²SCAN+rVV10": 0.05}}, {"quantity": "reaction energy to the lowest product found", "definition": "The energy of the same bond's splitting, to the lowest product of a separate search over sites and conformers, which a learned potential proposed and DFT relaxed. No path to that product was calculated. This case's series take this value. In it S121 is bonded to O115, O122 and Cl124; Cl123 is bonded to Ga102 and Ga104. The lowest product also has Ga103–O109 formed, and Ga85–O115 and Ga103–O115 parted, which its energy includes.", "eV": {"r²SCAN+rVV10": -3.79, "HSE06-D3(BJ)": -3.95, "rev-vdW-DF2": -3.28, "RPBE": -2.44}, "agreement": "The slab's 3 methods with dispersion agree on the sign, and span 0.67 eV, or 18% of r²SCAN+rVV10's value. RPBE, without dispersion, has the same sign as r²SCAN+rVV10."}], "rate_constants": {"about": "log₁₀ of rates in s⁻¹ over one saddle at one site, by harmonic transition-state theory. Each takes its method's energies, and r²SCAN+rVV10's quantum vibrations of the atoms that the zero-point terms cover, with those under 50 cm⁻¹ raised to that. The spread is that of the methods with dispersion. It isn't the whole error, since tunnelling, other paths, anharmonic motion and the other atoms' entropy are left out. None is given where a barrier is too low for the theory, or from a molecule that the method binds by under 3kT. They haven't been checked against measurements, and aren't rates of growth or etching.", "tables": [{"of": "From the path's start over the saddle. The molecule can desorb instead, so this doesn't rank gases by how readily they react.", "rates": [{"celsius": 25, "log10_per_second": {"r²SCAN+rVV10": null, "HSE06-D3(BJ)": 11.4, "rev-vdW-DF2": null, "RPBE": null}}, {"celsius": 250, "log10_per_second": {"r²SCAN+rVV10": null, "HSE06-D3(BJ)": 11.8, "rev-vdW-DF2": null, "RPBE": null}}, {"celsius": 600, "log10_per_second": {"r²SCAN+rVV10": null, "HSE06-D3(BJ)": 12.1, "rev-vdW-DF2": null, "RPBE": null}}]}, {"of": "Backwards from the path's end over the saddle.", "rates": [{"celsius": 25, "log10_per_second": {"r²SCAN+rVV10": -18.3, "HSE06-D3(BJ)": -22.6, "rev-vdW-DF2": -12.6, "RPBE": -10.4}, "spread_in_decades": 10.0}, {"celsius": 250, "log10_per_second": {"r²SCAN+rVV10": -5.0, "HSE06-D3(BJ)": -7.5, "rev-vdW-DF2": -1.8, "RPBE": -0.5}, "spread_in_decades": 5.7}, {"celsius": 600, "log10_per_second": {"r²SCAN+rVV10": 2.1, "HSE06-D3(BJ)": 0.6, "rev-vdW-DF2": 4.0, "RPBE": 4.8}, "spread_in_decades": 3.4}]}]}, "notes": ["In the potential, 1 of the 16 paths that were found reached the product with no saddle."], "states": {"about": "All of these are r²SCAN+rVV10's, unless a key names another method. An atom's number is its place in the cell, and a bonded neighbour is any atom within about 1.3 times the sum of the covalent radii, which at a saddle can be a mere contact. Energies count from the surface before the step, with any arriving gas far away. An imaginary wavenumber is from DFT's curvature along a direction that the optimiser's model gave, so its size is roughly a lower limit. A slab's gap and edges are those of the whole thin slab at its k-points, surface states and underside included, so they aren't the material's own. Where a molecule has no bound empty level, its LUMO is a state of its box. The dipole is the whole cell's, and is positive where its positive end is on top. Bader's charges are from VASP's smooth valence density, in basins that critic2 found, and in tests lay up to 0.23 e from those of our DFT code (about 6% of Si's, and 10% of H's). ", "in_order": [{"state": "the surface before the step", "is": "a minimum", "bonded_neighbours_Å": {"Ga101": "O110 1.73, O113 1.80, O99 1.84", "O111": "Ga104 1.73, Ga85 1.86"}, "bader_charges_e": {"Ga101": 1.8, "O111": -1.21}, "gap_eV": {"r²SCAN+rVV10": 1.87, "HSE06-D3(BJ)": 3.06}, "band_edges_from_the_vacuum_eV": {"r²SCAN+rVV10": {"highest_filled": -6.44, "lowest_empty": -4.57}, "HSE06-D3(BJ)": {"highest_filled": -7.21, "lowest_empty": -4.16}}, "dipole_e_Å": -0.03}, {"state": "the arriving gas", "is": "a molecule of SOCl₂", "lengths_Å": {"Cl123–S121": 2.09}, "bonded_neighbours_Å": {"S121": "O122 1.43, Cl124 2.09, Cl123 2.09", "Cl123": "S121 2.09"}, "bader_charges_e": {"S121": 1.7, "Cl123": -0.27}, "homo_lumo_gap_eV": {"r²SCAN+rVV10": 4.42, "HSE06-D3(BJ)": 5.37}}, {"state": "the path's start", "is": "a minimum", "energy_eV": -1.36, "lengths_Å": {"Cl123–S121": 2.3, "Ga101–Cl123": 2.37, "O111–S121": 2.01}, "bonded_neighbours_Å": {"Ga101": "O110 1.75, O113 1.82, O99 1.86, Cl123 2.37", "O111": "Ga104 1.83, Ga85 1.93, S121 2.01", "S121": "O122 1.49, O111 2.01, Cl124 2.15, Cl123 2.30, Ga104 2.80", "Cl123": "S121 2.30, Ga101 2.37"}, "bader_charges_e": {"Ga101": 1.82, "O111": -1.16, "S121": 1.69, "Cl123": -0.33, "sum over the atoms from the gas": -0.11}, "gap_eV": {"r²SCAN+rVV10": 0.93, "HSE06-D3(BJ)": 2.06}, "dipole_e_Å": 0.01, "other_bonds_since_the_reactants": "Ga104–S121 and Ga104–O122 formed"}, {"state": "the saddle", "is": "a saddle", "energy_eV": -1.34, "lengths_Å": {"Cl123–S121": 2.44, "Ga101–Cl123": 2.31, "O111–S121": 1.87}, "bonded_neighbours_Å": {"Ga101": "O110 1.76, O113 1.83, O99 1.88, Cl123 2.31", "O111": "Ga104 1.86, Ga85 1.98, S121 1.87", "S121": "O122 1.50, O111 1.87, Cl124 2.18, Cl123 2.44, Ga104 2.76", "Cl123": "Ga101 2.31, S121 2.44"}, "bader_charges_e": {"Ga101": 1.82, "O111": -1.13, "S121": 1.72, "Cl123": -0.39, "sum over the atoms from the gas": -0.15}, "gap_eV": {"r²SCAN+rVV10": 0.79, "HSE06-D3(BJ)": 1.86}, "dipole_e_Å": -0.14, "other_bonds_since_the_reactants": "Ga104–S121 and Ga104–O122 formed"}, {"state": "the path's end", "is": "a minimum", "energy_eV": -3.19, "lengths_Å": {"Cl123–S121": 3.42, "Ga101–Cl123": 2.37, "O111–S121": 1.54}, "bonded_neighbours_Å": {"Ga101": "O110 1.77, O113 1.82, O99 1.89, Cl123 2.37", "O111": "S121 1.54, Ga104 2.05, Ga85 2.24", "S121": "O122 1.51, O111 1.54, Cl124 2.09, Ga104 2.62", "Cl123": "Ga103 2.35, Ga101 2.37"}, "bader_charges_e": {"Ga101": 1.82, "O111": -1.28, "S121": 2.08, "Cl123": -0.57, "sum over the atoms from the gas": 0.05}, "gap_eV": {"r²SCAN+rVV10": 1.93, "HSE06-D3(BJ)": 3.11}, "dipole_e_Å": 0.2, "other_bonds_since_the_reactants": "Ga103–Cl123, Ga104–S121 and Ga104–O122 formed, and Ga85–O111 parted"}]}, "structures": {"about": "Positions in Å of the reacting groups and the atoms that hold them, with the vacuum along +z. The minima and saddles are r²SCAN+rVV10's. The slab is periodic in its plane, so two bonded atoms may be printed a cell apart.", "the path's start": "Ga85 4.42 -1.89 12.27; O99 4.26 0.03 12.26; Ga101 4.35 1.28 13.64; Ga103 1.43 -1.46 13.47; Ga104 7.30 -1.24 13.62; O110 5.95 1.97 13.81; O111 5.63 -1.95 13.78; O113 2.84 2.29 13.74; S121 5.51 -1.58 15.74; O122 6.82 -0.87 15.58; Cl123 3.89 0.05 15.62; Cl124 5.48 -1.49 17.89", "the saddle": "Ga85 4.40 -1.90 12.24; O99 4.27 0.02 12.28; Ga101 4.32 1.25 13.70; Ga103 1.46 -1.43 13.50; Ga104 7.34 -1.21 13.63; O110 5.93 1.96 13.82; O111 5.67 -2.02 13.75; O113 2.83 2.31 13.71; S121 5.43 -1.68 15.57; O122 6.73 -0.93 15.54; Cl123 3.78 0.11 15.64; Cl124 5.48 -2.02 17.72", "the path's end": "Ga85 4.32 -1.91 12.16; O99 4.28 0.00 12.29; Ga101 4.21 1.20 13.74; Ga103 1.69 -1.11 13.78; Ga104 7.61 -1.05 13.63; O110 5.85 1.81 13.91; O111 5.84 -2.06 13.80; O113 2.82 2.36 13.66; S121 5.80 -1.90 15.33; O122 6.89 -0.85 15.48; Cl123 2.98 0.03 15.39; Cl124 6.71 -3.70 15.90"}, "run_times": ["search for the step's paths with the learned potential PET-MAD and D3(BJ) (124 atoms): 3,304 s on 16 vCPUs (AMD EPYC).", "starts for a second search with the learned potential PET-MAD and D3(BJ) (124 atoms): 413 s on 8 vCPUs (AMD EPYC).", "searches for saddles and their ends with a learned potential, and not DFT (124 atoms): 236 s on one shared H100.", "single points on a second search's paths with the learned potential PET-MAD and D3(BJ) (124 atoms): 114 s on 4 vCPUs (AMD EPYC).", "r²SCAN+rVV10 relaxation in VASP, with the learned potential PET-MAD choosing the steps, 9 runs (120 to 124 atoms): 853 to 1,770 s each on 32 vCPUs (AMD EPYC, Intel Xeon).", "r²SCAN+rVV10 single point in VASP, after a rough start in RPBE, 12 runs (120 to 124 atoms): 573 to 1,400 s each on 32 vCPUs (AMD EPYC, Intel Xeon).", "r²SCAN+rVV10 relaxation of a molecule in VASP, with the learned potential PET-MAD choosing the steps (4 atoms): 264 s on 8 vCPUs (Intel Xeon).", "r²SCAN+rVV10 single point of a molecule in VASP, after a rough start in RPBE (4 atoms): 111 s on 8 vCPUs (AMD EPYC).", "r²SCAN+rVV10 search for saddles and their ends in VASP, with the learned potential PET-MAD choosing the steps (124 atoms): 25,292 s on 32 vCPUs (Intel Xeon).", "rev-vdW-DF2 single point in VASP, after a rough start in RPBE, 5 runs (120 to 124 atoms): 475 to 780 s each on 16 vCPUs (AMD EPYC, Intel Xeon).", "RPBE single point in VASP, after a rough start in RPBE, 5 runs (120 to 124 atoms): 405 to 515 s each on 16 vCPUs (AMD EPYC).", "HSE06-D3(BJ) single point in VASP, after a rough start in RPBE, 5 runs (120 to 124 atoms): 1,360 to 2,180 s each on 32 vCPUs (AMD EPYC, Intel Xeon).", "rev-vdW-DF2 single point of a molecule in VASP, after a rough start in RPBE (4 atoms): 52 s on 8 vCPUs (AMD EPYC).", "RPBE single point of a molecule in VASP, after a rough start in RPBE (4 atoms): 28 s on 8 vCPUs (AMD EPYC).", "HSE06-D3(BJ) single point of a molecule in VASP, after a rough start in RPBE (4 atoms): 40 s on 8 vCPUs (AMD EPYC).", "r²SCAN+rVV10 force constants by finite differences in VASP, 4 runs (120 to 124 atoms): 6,735 to 16,341 s each on 32 vCPUs (AMD EPYC, Intel Xeon).", "r²SCAN+rVV10 force constants by finite differences in VASP (4 atoms): 886 s on 8 vCPUs (AMD EPYC)."]}